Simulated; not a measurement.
{"formula": "LaAlO3", "space_group": "R-3c", "property": "a dopant's or impurity's charge states, levels and formation energy", "of": {"defect": "Cu on La's site"}, "series": ["Guests on La's site in LaAlO3 (R-3c)", "Cu on La's site in different crystals"], "results": {"r²SCAN": {"method": {"name": "r²SCAN supercell at one k-point, searched from several starting structures in PBEsol, corrected for its size, and set against HSE06's band edges, with the energies of the states that are stable or nearly so from a larger supercell of 200 atoms", "program": "VASP 6.6.1 for the supercells and the alignment of the band edges, and our DFT code for the host's permittivities, gap in HSE06 and competing phases, with our own scripts for the search, the relaxations and the size correction", "known_error": "As it's run here, against 45 measured levels of 3d metals on a site (19 in Si or Ge), this method was 0.21 eV off on average, or 17% of the gap (101% at worst), and mostly too high, where guessing mid-gap is 24% off. Any that it didn't find in the gap (8) count as at its edge. That missed our pass mark, since it often mistook the change from one guest to another. As it's run here, 30 levels of 3d metals were 0.19 eV from measured ones on average, or 22% of their mean depth, and mostly too high. Any that it didn't find in the gap (1) count as at its edge. The tests of the method as it's run here weren't blind: the calculation, and our rules for which values count, were refined after results on those cases had been seen, though nothing was fitted to them. With earlier builds and no larger supercell, a blind test passed our mark on 28 levels of Ti to Cu, nearly all in tetrahedral semiconductors, whose depths were 0.18 eV from measured ones on average (21% of the mean depth), though both in gaps of over 3.5 eV were 0.8 eV too high. Formation energies were checked only for 8 interstitial 3d metals in Si, and were 0.43 eV (16%) from measured ones on average, and mostly too low.", "formation_energies": "They are VASP's, all lowered by 0.04 eV, which is our DFT code's difference from it on single points at a charge of −2, each with its own elements. That is because VASP's PAW files here are lighter. At a charge of +2 the shifted energy still lies about 0.17 eV above our DFT code's."}, "values": {"host_band_gap_in_HSE06_eV": 5.32, "stable_charges": [2, 0, -1, -2], "transition_levels": [{"charges": "+2/0", "above_valence_band_eV": 0.48, "below_conduction_band_eV": 4.84}, {"charges": "0/-1", "above_valence_band_eV": 1.14, "below_conduction_band_eV": 4.18}, {"charges": "-1/-2", "above_valence_band_eV": 2.6, "below_conduction_band_eV": 2.72}], "formation_energy_with_fermi_level_at_valence_band_top_eV": {"+4": 3.0, "+1": 2.97, "0": 2.98, "-1": 4.13, "-2": 6.73, "-3": 12.63}, "formation_energy_with_fermi_level_in_mid_gap_eV": 1.41, "growth_for_these_energies": {"favours_the_defect": "most", "chemical_potentials_from_elements_at_0_K_eV": {"Cu": -0.47, "La": -8.14}, "in_equilibrium_with": ["O₂ gas at 1000 K and 1 bar", "solid CuO from the Materials Project", "solid Al₂O₃ from the Materials Project"]}, "unpaired_electrons": {"+2": 2, "0": null, "-1": 1, "-2": 0}, "capture_of_a_carrier": {"charge_before": -1, "captures": "electron", "zero_phonon_line_eV": 2.72, "relaxation_energy_eV": 1.41, "mean_phonon_energy_meV": 51, "huang_rhys_factor": 27.4, "classical_barrier_to_nonradiative_capture_eV": 0.31, "emission_peak_if_radiative_eV": 1.31, "emission_width_at_300_K_eV": 0.73}, "further_charges_may_be_stable": true}, "bader_charges": {"method": "Bader's partition of r²SCAN's density in our DFT code, on VASP's structures and spins, in units of e. They are usually much smaller than formal charges.", "by_the_cell's_charge": {"+2": {"guest": 1.34, "atom_that_it_replaces": 2.15, "nearest_neighbours": [{"element": "O", "count": 6, "mean_charge": -1.32, "in_the_perfect_crystal": -1.58}]}, "0": {"guest": 1.26, "atom_that_it_replaces": 2.15, "nearest_neighbours": [{"element": "O", "count": 5, "mean_charge": -1.42, "in_the_perfect_crystal": -1.58}]}, "−1": {"guest": 1.14, "atom_that_it_replaces": 2.15, "nearest_neighbours": [{"element": "O", "count": 5, "mean_charge": -1.53, "in_the_perfect_crystal": -1.58}]}, "−2": {"guest": 0.71, "atom_that_it_replaces": 2.15, "nearest_neighbours": [{"element": "O", "count": 4, "mean_charge": -1.57, "in_the_perfect_crystal": -1.58}]}}}, "second_code": {"method": "Our DFT code repeated the stable states in r²SCAN as single points on VASP's structures and spins, with its own PAW files and its own energies of the elements. It then searched each for a lower electronic state, with the spin free and the atoms held. The structures, the band edges, any change in a larger supercell and any hydrogen-like estimate are taken from the first calculation, so those aren't checked.", "levels_above_valence_band": {"(+2/0)": {"VASP_eV": 0.48, "dft_eV": 0.51, "difference_as_percent_of_the_gap": 0.6}, "(0/−1)": {"VASP_eV": 1.14, "dft_eV": 1.18, "difference_as_percent_of_the_gap": 0.8}, "(−1/−2)": {"VASP_eV": 2.6, "dft_eV": 2.67, "difference_as_percent_of_the_gap": 1.3}}, "formation_energy_from_the_elements_in_mid_gap": {"VASP_eV": 9.12, "dft_eV": 9.07, "difference_as_percent": -0.5}, "search_by_charge": {"+2": "It found no state more than 0.05 eV lower.", "0": "It found no state more than 0.05 eV lower.", "−1": "It found no state more than 0.05 eV lower.", "−2": "It found no state more than 0.05 eV lower."}}, "g0w0": {"method": "Our DFT code ran G₀W₀ from r²SCAN, without spin–orbit coupling, on the host's own cell, with a k-mesh of 3×3×3, and on the defect's closed shells, with the supercell's 80 sites and one k-point. A closed shell's quasiparticle gives the level with the atoms held, and our own code corrects that for the cell's size, taking its charge as a point. VASP's energy of the relaxation that follows is added where an electron leaves, and subtracted where one arrives. A level that takes several electrons at once is the mean of its steps. These levels weren't converged in the cell's size or checked against measurements, and a d or f level can depend strongly on the functional from which G₀W₀ starts.", "host's_gap_eV": 5.89, "levels": {"(0/−1)": {"r²SCAN's_level_as_percent_of_HSE06's_gap": 21, "G₀W₀'s_level_above_its_valence_band_eV": 1.09, "as_percent_of_its_gap": 19, "steps": [{"from_charge": 0, "to_charge": -1, "G₀W₀'s_level_with_the_atoms_held_eV": 2.04, "r²SCAN's_relaxation_energy_eV": 0.93, "change_in_a_larger_supercell_eV": -0.03}]}, "(−1/−2)": {"r²SCAN's_level_as_percent_of_HSE06's_gap": 49, "G₀W₀'s_level_above_its_valence_band_eV": 3.18, "as_percent_of_its_gap": 54, "steps": [{"from_charge": -2, "to_charge": -1, "G₀W₀'s_level_with_the_atoms_held_eV": 2.19, "r²SCAN's_relaxation_energy_eV": 1.08, "change_in_a_larger_supercell_eV": -0.1}]}}}}, "HSE06": {"method": {"name": "HSE06 supercell at one k-point, with the atoms relaxed from where r²SCAN left them after a search in PBEsol, and also from where the other hybrid did, and corrected for its size, with r²SCAN's changes of energy in a larger supercell of 200 atoms", "program": "Our DFT code, after the semilocal runs in VASP 6.6.1, with our own scripts for the search, the relaxations and the size correction", "known_error": "As it's run here, against 45 measured levels of 3d metals on a site (19 in Si or Ge), this method was 0.18 eV off on average, or 16% of the gap (101% at worst), where guessing mid-gap is 24% off. Any that it didn't find in the gap (7) count as at its edge. That missed our pass mark, since it often mistook the change from one guest to another. As it's run here, 30 levels of 3d metals were 0.18 eV from measured ones on average, or 21% of their mean depth. Any that it didn't find in the gap (5) count as at its edge. The tests of the method as it's run here weren't blind: the calculation, and our rules for which values count, were refined after results on those cases had been seen, though nothing was fitted to them."}, "values": {"host_band_gap_eV": 5.48, "stable_charges": [2, 1, -1, -2], "further_charges_may_be_stable": true, "transition_levels": [{"charges": "+2/+1", "above_valence_band_eV": 0.42, "below_conduction_band_eV": 5.06}, {"charges": "+1/-1", "above_valence_band_eV": 0.67, "below_conduction_band_eV": 4.81}, {"charges": "-1/-2", "above_valence_band_eV": 2.59, "below_conduction_band_eV": 2.89}], "capture_of_a_carrier": {"charge_before": -1, "captures": "electron", "zero_phonon_line_eV": 2.89, "relaxation_energy_eV": 1.69, "mean_phonon_energy_meV": 55, "huang_rhys_factor": 30.9, "classical_barrier_to_nonradiative_capture_eV": 0.21, "emission_peak_if_radiative_eV": 1.2, "emission_width_at_300_K_eV": 0.81}}}, "DD-RSH-CAM": {"method": {"name": "DD-RSH-CAM supercell at one k-point, with the atoms relaxed from where r²SCAN left them after a search in PBEsol, and also from where the other hybrid did, and corrected for its size, with r²SCAN's changes of energy in a larger supercell of 200 atoms", "program": "Our DFT code, after the semilocal runs in VASP 6.6.1, with our own scripts for the search, the relaxations and the size correction", "known_error": "As it's run here, against 42 measured levels of 3d metals on a site (19 in Si or Ge), this method was 0.23 eV off on average, or 19% of the gap (89% at worst), where guessing mid-gap is 24% off. Any that it didn't find in the gap (7) count as at its edge. That missed our pass mark, since it often mistook the change from one guest to another. It gave no value for 3 more. As it's run here, 27 levels of 3d metals were 0.44 eV from measured ones on average, or 51% of their mean depth. We count that as a miss. Any that it didn't find in the gap (7) count as at its edge. It gave no value for 3 more, which may be the harder ones. The tests of the method as it's run here weren't blind: the calculation, and our rules for which values count, were refined after results on those cases had been seen, though nothing was fitted to them."}, "values": {"host_band_gap_eV": 6.42, "stable_charges": [2, 1, -1, -2], "further_charges_may_be_stable": true, "transition_levels": [{"charges": "+2/+1", "above_valence_band_eV": 0.79, "below_conduction_band_eV": 5.63}, {"charges": "+1/-1", "above_valence_band_eV": 1.44, "below_conduction_band_eV": 4.98}, {"charges": "-1/-2", "above_valence_band_eV": 3.98, "below_conduction_band_eV": 2.44}], "capture_of_a_carrier": {"charge_before": -2, "captures": "hole", "zero_phonon_line_eV": 3.98, "relaxation_energy_eV": 1.71, "mean_phonon_energy_meV": 48, "huang_rhys_factor": 35.6, "classical_barrier_to_nonradiative_capture_eV": 0.75, "emission_peak_if_radiative_eV": 2.26, "emission_width_at_300_K_eV": 0.79}}}}, "formation_energy_from_the_elements_in_mid_gap": {"about": "The guest comes from its element at 0 K, and any atom that it replaces returns to its own, so no compound limits their chemical potentials. The Fermi level is in the middle of HSE06's gap, and each method has its own lowest charge there. The elements have r²SCAN's structures and magnetic orders in each method, but for weak moments and moves worth under 0.05 eV, and any change that r²SCAN found in a larger supercell is added in each. Unless it's noted otherwise, the r²SCAN and rev-vdW-DF2 values are VASP's, shifted by our DFT code's difference from it on single points in r²SCAN. The HSE06 value comes from the same code and supercells as its levels, with no dispersion forces. The rev-vdW-DF2 value comes from single points in VASP on r²SCAN's structures and spins, at each charge within 0.5 eV of the lowest in r²SCAN. HSE06's and rev-vdW-DF2's formation energies haven't been checked against measurements. HSE06's value rests on elemental La, and a hybrid is poorly suited to a metal with partly filled d bands.", "r²SCAN": {"program": "VASP, shifted towards our DFT code", "charge": -2, "energy_eV": 9.07}, "HSE06": {"program": "our DFT code", "charge": -2, "energy_eV": 8.39, "by_charge_with_fermi_level_at_valence_band_top_eV": {"+2": 9.53, "+1": 9.95, "−1": 11.29, "−2": 13.87}}, "rev-vdW-DF2": {"program": "VASP, shifted towards our DFT code", "charge": -2, "energy_eV": 8.56}, "agreement": {"on_the_sign": "they agree", "spread_eV": 0.68, "spread_as_percent_of_the_mean_size": 8}}, "explaining_quantities": {"about": "These are for the first supercell, and the charges that came out stable, except those whose energy is only an estimate. Each functional relaxes from the last one's structure, and stops once it's predicted to gain under 8 meV more (16 in r²SCAN, after its first step), so distances may be a few hundredths of an Å off its own minimum, or still the last one's. One k-point can split bonds that should be equal, by as much as 6% for a soft centre in a narrow gap, and so a splitting of that size doesn't show a real distortion. A guest's move off its site may be false too. Orbitals are Kohn–Sham ones at the supercell's one k-point, which misses the band edges, and count from that functional's own valence-band top with no correction for the cell's charge, so they aren't transition levels. The nearest atoms needn't all be bonded.", "host_band_edges_on_r²SCAN's_structure_with_the_mean_potentials_aligned": {"r²SCAN": {"valence_band_top_eV": 0.0, "conduction_band_bottom_eV": 4.39}, "HSE06": {"valence_band_top_eV": -0.78, "conduction_band_bottom_eV": 4.54}}, "host_static_permittivity_in_r²SCAN_principal_values": [26.1, 26.1, 29.2], "r²SCAN": {"moments_and_shares": "within VASP's atomic spheres", "nearest_atoms_of_the_replaced_atom_Å": {"O": [2.52, 2.52, 2.52, 2.68, 2.68, 2.68, 2.68, 2.68, 2.68, 2.84, 2.85, 2.85]}, "by_charge": {"+2": {"nearest_atoms_Å": {"O": [2.01, 2.09, 2.09, 2.11, 2.16, 2.36, 3.01, 3.03, 3.06], "Al": [2.67, 2.7], "La": [3.29]}, "guest_off_its_site_Å": 0.83, "largest_move_of_a_host_atom_Å": 1.34, "the_cell's_moment_μB": 2, "moment_on_the_guest_μB": 0.82, "highest_filled_orbital": {"eV": -0.14, "percent_on_the_guest": 0}, "lowest_empty_orbital": {"eV": 0.46, "percent_on_the_guest": 50}}, "0": {"is_settled": false, "nearest_atoms_Å": {"O": [1.94, 1.94, 1.96, 1.96, 2.23, 3.1, 3.1], "Al": [2.66, 2.66, 3.35], "La": [3.31, 3.31]}, "guest_off_its_site_Å": 0.87, "largest_move_of_a_host_atom_Å": 0.41, "the_cell's_moment_μB": 0, "highest_filled_orbital": {"eV": -0.08, "percent_on_the_guest": 3}, "lowest_empty_orbital": {"eV": 0.6, "percent_on_the_guest": 44}}, "-1": {"nearest_atoms_Å": {"O": [2.06, 2.06, 2.1, 2.1, 2.26, 3.04, 3.04, 3.31], "Al": [2.69, 2.69], "La": [3.3, 3.3]}, "guest_off_its_site_Å": 0.8, "largest_move_of_a_host_atom_Å": 0.32, "the_cell's_moment_μB": 1, "moment_on_the_guest_μB": 0.6, "highest_filled_orbital": {"eV": 0.29, "percent_on_the_guest": 60}, "lowest_empty_orbital": {"eV": 1.66, "percent_on_the_guest": 67}}, "-2": {"nearest_atoms_Å": {"O": [2.14, 2.15, 2.43, 2.49, 2.61, 2.83, 2.96, 2.98, 3.06, 3.21], "Al": [2.84, 2.87]}, "guest_off_its_site_Å": 0.54, "largest_move_of_a_host_atom_Å": 0.16, "the_cell's_moment_μB": 0, "highest_filled_orbital": {"eV": 2.27, "percent_on_the_guest": 88}, "lowest_empty_orbital": {"eV": 4.88, "percent_on_the_guest": 1}}}}, "HSE06": {"moments_and_shares": "Hirshfeld's and Voronoi's, in our DFT code", "nearest_atoms_of_the_replaced_atom_Å": {"O": [2.49, 2.49, 2.5, 2.68, 2.68, 2.69, 2.69, 2.69, 2.69, 2.86, 2.88, 2.88]}, "by_charge": {"+2": {"nearest_atoms_Å": {"O": [2.03, 2.06, 2.07, 2.11, 2.38, 3.03, 3.06, 3.1], "Al": [2.65, 2.68], "La": [3.28]}, "guest_off_its_site_Å": 0.88, "largest_move_of_a_host_atom_Å": 1.35, "the_cell's_moment_μB": 2, "moment_on_the_guest_μB": 0.95, "highest_filled_orbital": {"eV": -0.13, "percent_on_the_guest": 0}, "lowest_empty_orbital": {"eV": 1.76, "percent_on_the_guest": 49}}, "+1": {"nearest_atoms_Å": {"O": [2.05, 2.06, 2.09, 2.12, 2.42, 2.63, 2.8, 2.93, 2.96, 3.19], "Al": [2.72, 2.8]}, "guest_off_its_site_Å": 0.67, "largest_move_of_a_host_atom_Å": 1.37, "the_cell's_moment_μB": 1, "moment_on_the_guest_μB": 0.74, "highest_filled_orbital": {"eV": -0.1, "percent_on_the_guest": 0}, "lowest_empty_orbital": {"eV": 3.35, "percent_on_the_guest": 71}}, "-1": {"nearest_atoms_Å": {"O": [2.04, 2.05, 2.07, 2.07, 2.25, 3.06, 3.07], "Al": [2.67, 2.67, 3.33], "La": [3.29, 3.29]}, "guest_off_its_site_Å": 0.82, "largest_move_of_a_host_atom_Å": 0.32, "the_cell's_moment_μB": 1, "moment_on_the_guest_μB": 0.71, "highest_filled_orbital": {"eV": -0.01, "percent_on_the_guest": 8}, "lowest_empty_orbital": {"eV": 3.62, "percent_on_the_guest": 69}}, "-2": {"nearest_atoms_Å": {"O": [2.17, 2.17, 2.48, 2.54, 2.61, 2.83, 2.94, 2.98, 3.02, 3.15], "Al": [2.88, 2.9]}, "guest_off_its_site_Å": 0.49, "largest_move_of_a_host_atom_Å": 0.17, "the_cell's_moment_μB": 0, "highest_filled_orbital": {"eV": 1.65, "percent_on_the_guest": 78}, "lowest_empty_orbital": {"eV": 6.06, "percent_on_the_guest": 1}}}}, "DD-RSH-CAM": {"moments_and_shares": "Hirshfeld's and Voronoi's, in our DFT code", "nearest_atoms_of_the_replaced_atom_Å": {"O": [2.5, 2.51, 2.51, 2.68, 2.68, 2.68, 2.69, 2.69, 2.69, 2.86, 2.86, 2.87]}, "by_charge": {"+4": {"is_settled": false, "nearest_atoms_Å": {"O": [2.01, 2.1, 2.14, 2.34, 2.46, 2.84, 3.0, 3.12], "Al": [2.61, 2.81, 3.14]}, "guest_off_its_site_Å": 0.84, "largest_move_of_a_host_atom_Å": 1.53, "the_cell's_moment_μB": 2, "moment_on_the_guest_μB": 0.87, "highest_filled_orbital": {"eV": -0.17, "percent_on_the_guest": 1}, "lowest_empty_orbital": {"eV": 2.83, "percent_on_the_guest": 3}}, "+2": {"nearest_atoms_Å": {"O": [2.05, 2.11, 2.16, 2.32, 2.46, 2.98, 2.99, 3.0], "Al": [2.66, 2.89, 3.23]}, "guest_off_its_site_Å": 0.73, "largest_move_of_a_host_atom_Å": 1.28, "the_cell's_moment_μB": 0, "moment_on_the_guest_μB": -0.89, "highest_filled_orbital": {"eV": -0.14, "percent_on_the_guest": 0}, "lowest_empty_orbital": {"eV": 2.75, "percent_on_the_guest": 1}}, "+1": {"nearest_atoms_Å": {"O": [2.06, 2.07, 2.13, 2.13, 2.37, 2.63, 2.8, 2.91, 2.97, 3.22], "Al": [2.73, 2.82]}, "guest_off_its_site_Å": 0.66, "largest_move_of_a_host_atom_Å": 1.39, "the_cell's_moment_μB": 1, "moment_on_the_guest_μB": 0.88, "highest_filled_orbital": {"eV": -0.11, "percent_on_the_guest": 0}, "lowest_empty_orbital": {"eV": 6.5, "percent_on_the_guest": 25}}, "-1": {"nearest_atoms_Å": {"O": [2.04, 2.05, 2.07, 2.08, 2.22, 3.06, 3.06], "Al": [2.67, 2.67, 3.33], "La": [3.28, 3.28]}, "guest_off_its_site_Å": 0.84, "largest_move_of_a_host_atom_Å": 0.31, "the_cell's_moment_μB": 1, "moment_on_the_guest_μB": 0.85, "highest_filled_orbital": {"eV": -0.07, "percent_on_the_guest": 0}, "lowest_empty_orbital": {"eV": 7.0, "percent_on_the_guest": 7}}, "-2": {"nearest_atoms_Å": {"O": [2.25, 2.26, 2.49, 2.54, 2.61, 2.82, 2.92, 2.96, 3.0, 3.12], "Al": [2.9, 2.92]}, "guest_off_its_site_Å": 0.45, "largest_move_of_a_host_atom_Å": 0.17, "the_cell's_moment_μB": 0, "highest_filled_orbital": {"eV": 0.77, "percent_on_the_guest": 62}, "lowest_empty_orbital": {"eV": 7.09, "percent_on_the_guest": 1}}}}}, "structure": {"host": {"relaxed_in": "r²SCAN", "relaxed_by": "our DFT code", "cell": {"a": 5.369, "c": 13.111}, "sites": [["La", "6a", 0, 0, 0.25], ["Al", "6b", 0, 0, 0], ["O", "18e", 0.47, 0, 0.25]], "starting_structure": "a measured one from the Crystallography Open Database"}, "defect_in_r²SCAN": {"supercell_vectors_Å": [[-5.369, 3.1, 8.74], [-5.369, -3.1, -8.74], [0.0, -6.199, 8.74]], "the_16_nearest_atoms_from_the_guest_by_charge_Å": {"+2": [["O", -2.01, -0.07, 0.02], ["O", -0.53, 2.02, -0.16], ["O", -0.41, 0.57, 1.97], ["O", -0.45, -0.63, -1.96], ["O", -0.44, -2.11, 0.13], ["O", 2.25, 0.69, -0.08], ["Al", -1.89, 1.51, 1.12], ["Al", -1.86, -1.63, -1.08], ["O", 2.08, 2.18, 0.09], ["O", 1.04, 1.6, -2.35], ["O", 1.12, -1.67, 2.31], ["La", -1.87, 1.51, -2.25], ["Al", 0.78, 3.0, -1.16], ["La", -1.84, -1.64, 2.24], ["Al", 0.86, -0.04, -3.23], ["O", 2.26, -2.49, -0.07]], "0, not settled": [["O", -0.23, -0.56, 1.84], ["O", 0.6, -0.08, -1.85], ["O", -1.46, -1.29, -0.18], ["O", 1.86, 0.62, 0.17], ["O", 1.11, -1.93, 0.0], ["Al", -0.4, -2.39, 1.09], ["Al", 2.27, -0.85, -1.09], ["O", 0.85, 1.85, 2.34], ["O", -2.03, 0.19, -2.34], ["La", 2.3, -0.82, 2.24], ["La", -0.44, -2.4, -2.23], ["Al", -0.42, 0.83, 3.22], ["Al", -0.51, 0.78, -3.22], ["O", -3.28, 0.75, 0.05], ["Al", 2.16, 2.32, 1.12], ["O", 0.99, 3.21, -0.06]], "-1": [["O", -0.24, -0.67, 1.93], ["O", 0.7, -0.13, -1.93], ["O", -1.51, -1.45, -0.16], ["O", 2.01, 0.58, 0.15], ["O", 1.13, -1.95, 0.0], ["Al", -0.38, -2.43, 1.09], ["Al", 2.29, -0.88, -1.09], ["O", 0.9, 1.75, 2.32], ["O", -1.96, 0.1, -2.32], ["La", 2.3, -0.86, 2.21], ["La", -0.41, -2.42, -2.2], ["O", -3.24, 0.66, 0.07], ["O", 1.04, 3.14, -0.06], ["Al", -0.39, 0.73, 3.22], ["O", -1.86, 1.5, 2.32], ["Al", -0.44, 0.7, -3.22]], "-2": [["O", -1.43, -1.59, 0.07], ["O", 2.11, 0.44, 0.06], ["O", 1.22, -2.1, 0.06], ["O", 1.03, -0.51, -2.21], ["O", -0.06, -1.15, 2.34], ["O", -1.73, -0.2, -2.23], ["Al", 2.42, -1.08, -1.03], ["Al", -0.25, -2.62, 1.15], ["O", 1.07, 1.41, 2.37], ["O", -0.11, 2.04, -2.17], ["O", -1.68, 1.14, 2.28], ["O", -3.17, 0.5, 0.03], ["O", -1.61, 2.78, 0.05], ["O", 1.15, 3.0, 0.11], ["Al", -2.88, -1.05, -1.02], ["Al", -0.26, 0.46, -3.2]]}}}, "notes": {"on all the methods": ["Charges from +4 to −4 were calculated, in a supercell of 80 atoms whose images lie 10.7 Å apart. There, at one mean-value k-point, away from Γ, VASP relaxed 107 defect structures with PBEsol, and then, with r²SCAN, the best at each charge that the defect held. A relaxation stops, often at its first step in the second functional, once it is predicted to gain under 4 meV more in the first or 8 meV in the second (16 after its first step), and that gain is counted. One that runs out of steps may have up to 50 meV left. The size correction (after Kumagai and Oba) uses a static permittivity of 26 to 29 by axis. Of the structures in PBEsol, 40 began from random distortions, at charges of +2, 0, −1 and −2, and twelve of these came to no usable end. Where PBEsol left other forms near the best there, the lowest few were relaxed in r²SCAN too. Last, 17 in PBEsol began from the best structure of a nearby charge. That stage found no clearly lower state that is counted. Since the first supercell's size can decide between close structures, four more of them, at charges of 0 and −1, were relaxed in r²SCAN in a larger one too. No clearly lower state came of that.", "Only the nearest neighbours are listed, so longer bonds may be left out.", "Every value leaves out spin–orbit coupling, which in r²SCAN hardly changes the host's gap.", "The host was relaxed with its symmetry kept. On a coarser k-mesh that both codes took, VASP's gap with the supercell's PAW files differs from our DFT code's in HSE06 by +0.005 eV (+0.1%), and in DD-RSH-CAM by +0.012 eV (+0.2%).", "DD-RSH-CAM's share of exact exchange comes from the electronic permittivity in r²SCAN, and wasn't made self-consistent. Fitted to the screening in the random-phase approximation on r²SCAN's bands, its inverse range is 1.53 Å⁻¹.", "The search can still miss a lower structure. In 91 settled defects of a random sample, twelve further random starting structures at each charge that they held lowered the least energy at some Fermi level by over 0.1 eV in 11, in r²SCAN's first supercell. The median of those falls was 0.4 eV (17% of the gap), and the largest 1.9 eV. Counting unstable charges too, 27 of 424 states fell by over 0.1 eV. This record's values include no such further random structures.", "To scale any error here, 0.1 eV is 1.9% of this crystal's gap in HSE06. The tests and other runs of ours that the methods' notes cite mostly used earlier builds of the programs."], "on r²SCAN": ["At a charge of +4, HSE06's search found another spin lower, by up to 0.77 eV. That may not have been run or counted in r²SCAN, so its energy there may be too high, and a level wrong or missing.", "Aligned by the mean electrostatic potential, HSE06's valence-band top lies 0.78 eV below r²SCAN's, and its conduction-band bottom 0.14 eV above r²SCAN's, whose gap is 4.39 eV with the supercell's settings. Unless it is said below, a deep level stays put while those edges move, so its depth changes by that edge's shift.", "With r²SCAN, VASP also relaxed the states that are stable or nearly so in a larger supercell, of 200 atoms whose images lie 14.2 Å apart, and corrected them likewise. That changed their energies by −0.25 eV at +2, −0.16 eV at +1, +0.11 eV at 0, +0.09 eV at −1 and −0.01 eV at −2. The results include those changes, while the structures and the relaxation that follows a capture are the first cell's. Any other charge takes the change of the nearest one that was repeated. Counting from the valence-band top, the first cell alone gave (+2/0) at 0.30 eV; (0/−1) at 1.17 eV; (−1/−2) at 2.70 eV. A still larger cell might move (+2/0) by up to as much again, either way.", "The level (+2/0) takes more than one electron at once (negative U), and there the charge +1 lies 0.47 eV higher.", "At a charge of −2, it has 6 O at 2.14 to 2.83 Å, where La had 12 O at 2.52 to 2.85 Å (of which 6 O are now 2.96 to 3.22 Å away), and lies 0.5 Å off the site. At a charge of −1, with one unpaired electron and 61% of the atoms' spin on one Cu, it has 5 O at 2.06 to 2.26 Å, where La had 12 O at 2.52 to 2.85 Å (of which 7 O are now 3.04 to 3.46 Å away), and lies 0.8 Å off the site. At a charge of 0, it has 5 O at 1.94 to 2.23 Å, where La had 12 O at 2.52 to 2.85 Å (of which 7 O are now 3.10 to 3.56 Å away), and lies 0.9 Å off the site. At a charge of +2, with two unpaired electrons and 43% of the atoms' spin on one Cu, it has 7 O at 2.01 to 3.01 Å, where La had 12 O at 2.52 to 2.85 Å (of which 5 O are now 3.03 to 3.48 Å away), and lies 0.8 Å off the site, and one O atom has moved 1.3 Å towards the defect's site, and two O have formed a bond of 1.50 Å.", "At a charge of −1 the defect can capture an electron from the conduction-band bottom, which frees 2.72 eV. The atoms then move, by 5.7 amu^½ Å in mass-weighted distance, and give 1.41 eV to phonons, so the emission peaks at 1.31 eV. Of that relaxation, 0.40 eV is the correction for the cell's size, mostly for the ions' polarisation beyond it. The motion and its forces are only those within the cell. By the forces that set off that motion, the phonons' mean energy is 51 meV, and so the Huang–Rhys factor is 27. That makes the band 0.63 eV wide at half its height in the cold, and 0.73 eV at 300 K. The two states' parabolas cross 0.31 eV up, which is the classical barrier to capture without light. Any error in HSE06's gap passes into these energies. Stiff modes rule the phonons' mean energy, so the Huang–Rhys factor is a lower bound. This isn't the light of a transition within Cu's own d or f shells, which wasn't calculated. In our tests of an earlier version of this method in GaN, emission peaks were 0.15 to 0.9 eV too low, or 4 to 26% of its gap.", "At a charge of 0 at least one starting structure didn't settle, or moved atoms too far out for this cell, and is left out. Where Cu has a partly filled d or f shell, its levels are less sure, since r²SCAN misplaces such a shell. The spin isn't settled, since in the first supercell, with two unpaired electrons the charge of 0 lies only about 0.04 eV higher than with none. Much of the conduction-band bottom lies on La, whose 4f levels r²SCAN misplaces, so the defect's levels are less sure than usual.", "With the Fermi level at the valence-band top, the formation energy is 18.76 eV at a charge of −4. By these runs that charge is never stable, and in a larger cell the defect may not keep it.", "O₂ is taken as no richer than at 1000 K and 1 bar, and all else is at 0 K. With the Fermi level less than 1.96 eV below the conduction-band bottom its energy is below zero, so it would form until it had pushed the Fermi level back.", "At a charge of +4, where it isn't stable, the last carriers may be the band's own, which only so small a cell holds near the defect. The size correction reaches 1.6 eV in the first supercell, so the energy at a charge of −3 is less sure. The level (+2/0) lies inside r²SCAN's own valence band, and would leave the gap if it moved with that edge to HSE06's. By this method, the last hole at a charge of +2 is bound hardly more deeply, if at all, than one that traps itself in the perfect crystal, which gains 0.36 eV with its self-interaction avoided. So it may belong or pass to the host, and that charge may not be stable. HSE06 often makes so wide a gap too narrow, by a few tenths of an eV or, in the widest, by over 2 eV, so levels may lie further from one edge or both than is given, and one just inside the true gap may be missed. The edges' error also passes into the formation energies of charged states, and of those with a shallow or localised carrier.", "At a charge of +2, some of the holes are in a bond between the host's own O atoms. In r²SCAN the lowest such bond that we found in the perfect crystal, calculated likewise, has its own level (+2/0) 0.00 eV above the valence-band top. To move two of the defect's holes into one far away would cost 0.96 eV at +2.", "The chemical potentials rest on energies at 0 K in r²SCAN, by our DFT code, of the elements, the host and any competing phases, each relaxed within its symmetry and searched for lower magnetic states in small cells. Those phases were picked from lists of known and predicted crystals by earlier calculations and learned potentials' estimates, so one may have been missed. Unmeasured cells that seem to be only the host with a little of the guest weren't counted."], "on HSE06": ["Our DFT code then relaxed the perfect cell and 13 of the defect's structures in HSE06, on the same lattice. The perfect cell's atoms moved by up to 0.03 Å, which gained 0.03 eV, and the defect's structures were given the same moves beforehand. The valence-band top and the gap of 5.48 eV are HSE06's by our DFT code for the crystal's own cell, whose atoms were relaxed likewise, but on a k-mesh and with its symmetry kept. That widened the gap by 0.16 eV.", "At each structure's end our DFT code searched for a lower electronic state, with the net spin free. The atoms were held in that search, so it can miss a state that is lower only once they have moved. At a charge of +4 the state that counts is that search's, with two unpaired electrons, and lies 0.77 eV below the state with no net spin from which the search began, which is part of its gain on relaxing.", "At a charge of +4 the defect was also relaxed from the structure and spin that it has in DD-RSH-CAM, which gave no clearly lower state that it holds tightly. At a charge of +2 the defect was also relaxed from the structure and spin that it has in DD-RSH-CAM, which gave no clearly lower state that it holds tightly. At a charge of 0 the defect was also relaxed from the structure and spin that it has in DD-RSH-CAM, which gave no clearly lower state that it holds tightly.", "With r²SCAN, VASP also relaxed the states that are stable or nearly so in a larger supercell, of 200 atoms whose images lie 14.2 Å apart, and corrected them likewise. That changed their energies by −0.25 eV at +2, −0.16 eV at +1, +0.11 eV at 0, +0.09 eV at −1 and −0.01 eV at −2. HSE06 wasn't run in that cell, and its energies at those charges are given the same changes. A still larger cell might move a level by up to as much again, either way. Any other charge takes the change of the nearest one that was repeated.", "As the Fermi level rises through the gap, the defect's charge goes from +2 to +1, then −1, then −2. (+2/+1) lies 0.42 eV above the valence-band top and 5.06 eV below the conduction-band bottom. (+1/−1) lies 0.67 eV above the valence-band top and 4.81 eV below the conduction-band bottom. It takes more than one electron at once, but there the charge 0 lies 0.01 eV higher, so near that a negative U isn't shown. (−1/−2) lies 2.59 eV above the valence-band top and 2.89 eV below the conduction-band bottom.", "Counting from the valence-band top, the study from r²SCAN's energies, in HSE06's gap of 5.32 eV on r²SCAN's structure, has (+2/0) at 0.48 eV; (0/−1) at 1.14 eV; (−1/−2) at 2.60 eV.", "At a charge of −2, it has 6 O at 2.17 to 2.83 Å, where La had 12 O at 2.49 to 2.87 Å (of which 6 O are now 2.94 to 3.20 Å away), and lies 0.5 Å off the site. At a charge of −1, with one unpaired electron and 70% of the atoms' spin on one Cu, it has 5 O at 2.04 to 2.25 Å, where La had 12 O at 2.49 to 2.87 Å (of which 7 O are now 3.06 to 3.48 Å away), and lies 0.8 Å off the site. At a charge of +1, with one unpaired electron and 73% of the atoms' spin on one Cu, it has 7 O at 2.05 to 2.80 Å, where La had 12 O at 2.49 to 2.87 Å (of which 5 O are now 2.93 to 3.40 Å away), and lies 0.7 Å off the site, and one O atom has moved 1.4 Å towards the defect's site, and two O have formed a bond of 1.47 Å.", "The defect's own relaxation in HSE06 gained 0.99 eV at +4, 0.09 eV at +2, 0.07 eV at +1, 0.05 eV at 0, 0.02 eV at −1, 0.03 eV at −2, 0.03 eV at −3 and 0.08 eV at −4.", "At a charge of −1 the defect can capture an electron from the conduction-band bottom, which frees 2.89 eV. The atoms then move, by 6.1 amu^½ Å in mass-weighted distance, and give 1.69 eV to phonons, so the emission peaks at 1.20 eV. Of that relaxation, 0.44 eV is the correction for the cell's size, mostly for the ions' polarisation beyond it. The motion and its forces are only those within the cell. By the forces that set off that motion, the phonons' mean energy is 55 meV, and so the Huang–Rhys factor is 31. That makes the band 0.72 eV wide at half its height in the cold, and 0.81 eV at 300 K. The two states' parabolas cross 0.21 eV up, which is the classical barrier to capture without light. Any error in HSE06's gap passes into these energies. Stiff modes rule the phonons' mean energy, so the Huang–Rhys factor is a lower bound. This isn't the light of a transition within Cu's own d or f shells, which wasn't calculated. This hybrid's light, as it's calculated here, wasn't checked against measurement.", "At a charge of 0 at least one starting structure didn't settle, or moved atoms too far out for this cell, and is left out. Where Cu has a partly filled d or f shell, its levels are less sure, since its starting structures and spins come from semilocal functionals, and a hybrid too can misplace such a shell. Much of the conduction-band bottom lies on La, whose 4f levels r²SCAN misplaces, so the defect's levels are less sure than usual.", "HSE06 often makes so wide a gap too narrow, by a few tenths of an eV or, in the widest, by over 2 eV, so levels may lie further from one edge or both than is given, and one just inside the true gap may be missed."], "on DD-RSH-CAM": ["Our DFT code then relaxed the perfect cell and twelve of the defect's structures in DD-RSH-CAM, on the same lattice. The perfect cell's atoms moved by up to 0.02 Å, which gained 0.02 eV, and the defect's structures were given the same moves beforehand. The valence-band top and the gap of 6.42 eV are DD-RSH-CAM's by our DFT code for the crystal's own cell, whose atoms were relaxed likewise, but on a k-mesh and with its symmetry kept. That widened the gap by 0.10 eV. DD-RSH-CAM's share of exact exchange falls from 100% at short range to 23% at long range, which is the inverse of the crystal's electronic permittivity, and is half way between at 0.3 Å.", "A charge of +4 isn't counted, since its last carriers may belong to the host, and stay near the defect only in so small a cell. But it may be a real state of the defect.", "At each structure's end our DFT code searched for a lower electronic state, with the net spin free. The atoms were held in that search, so it can miss a state that is lower only once they have moved. At a charge of +2 the state that counts is that search's, with opposed moments and no net spin, and lies 0.82 eV below the state with no net spin from which the search began, which is part of its gain on relaxing. At a charge of 0 the state that counts is that search's, with opposed moments and no net spin, and lies 0.62 eV below the state with no net spin from which the search began, which is part of its gain on relaxing.", "At a charge of +4 the defect was also relaxed from the structure and spin that it has in HSE06, which gave the state that counts, whose gain on relaxing is from there. At a charge of 0 the defect was also relaxed from the structure and spin that it has in HSE06, which gave no clearly lower state that it holds tightly.", "With r²SCAN, VASP also relaxed the states that are stable or nearly so in a larger supercell, of 200 atoms whose images lie 14.2 Å apart, and corrected them likewise. That changed their energies by −0.25 eV at +2, −0.16 eV at +1, +0.11 eV at 0, +0.09 eV at −1 and −0.01 eV at −2. DD-RSH-CAM wasn't run in that cell, and its energies at those charges are given the same changes. A still larger cell might move a level by up to as much again, either way. Any other charge takes the change of the nearest one that was repeated.", "As the Fermi level rises through the gap, the defect's charge seems to go from +4 to +2, then +1, then −1, then −2. (+4/+2) isn't settled: at a charge of +3, a further electron may well be held like the one before it, but this method can't show by how much. Whatever that state's energy, the charges +4 and +2 cross 0.69 eV above the valence-band top and 5.72 eV below the conduction-band bottom. The charge of +2 may not be stable at all, since the state at a charge of +3 may lie lower. (+2/+1) lies 0.79 eV above the valence-band top and 5.63 eV below the conduction-band bottom. (+1/−1) lies 1.44 eV above the valence-band top and 4.98 eV below the conduction-band bottom. It takes more than one electron at once (negative U), and there the charge 0 lies 0.48 eV higher. (−1/−2) lies 3.98 eV above the valence-band top and 2.44 eV below the conduction-band bottom.", "Counting from the valence-band top, the study from r²SCAN's energies, in HSE06's gap of 5.3 eV, has (+2/0) at 0.48 eV; (0/−1) at 1.14 eV; (−1/−2) at 2.60 eV. That puts (+2/0) 4.84 eV, (0/−1) 4.18 eV and (−1/−2) 2.72 eV below HSE06's conduction-band bottom.", "At a charge of −2, it has 6 O at 2.25 to 2.82 Å, where La had 12 O at 2.51 to 2.86 Å (of which 6 O are now 2.92 to 3.18 Å away), and lies 0.5 Å off the site. At a charge of −1, with one unpaired electron and 84% of the atoms' spin on one Cu, it has 5 O at 2.04 to 2.22 Å, where La had 12 O at 2.51 to 2.86 Å (of which 7 O are now 3.06 to 3.50 Å away), and lies 0.8 Å off the site. At a charge of +1, with one unpaired electron and 87% of the atoms' spin on one Cu, it has 7 O at 2.06 to 2.80 Å, where La had 12 O at 2.51 to 2.86 Å (of which 5 O are now 2.91 to 3.40 Å away), and lies 0.7 Å off the site, and one O atom has moved 1.4 Å towards the defect's site, and two O have formed a bond of 1.45 Å.", "In DD-RSH-CAM some of the charge is in a band at a charge of −4, so that state is left out.", "The defect's own relaxation in DD-RSH-CAM gained 0.67 eV at +4, 1.05 eV at +2, 0.10 eV at +1, 0.76 eV at 0, 0.03 eV at −1, 0.07 eV at −2 and 0.04 eV at −3.", "At a charge of −2 the defect can capture a hole from the valence-band top, which frees 3.98 eV. The atoms then move, by 6.2 amu^½ Å in mass-weighted distance, and give 1.71 eV to phonons, so the emission peaks at 2.26 eV. Of that relaxation, 0.44 eV is the correction for the cell's size, mostly for the ions' polarisation beyond it. The motion and its forces are only those within the cell. By the forces that set off that motion, the phonons' mean energy is 48 meV, and so the Huang–Rhys factor is 36. That makes the band 0.68 eV wide at half its height in the cold, and 0.79 eV at 300 K. The two states' parabolas cross 0.75 eV up, which is the classical barrier to capture without light. Any error in DD-RSH-CAM's gap passes into these energies. Stiff modes rule the phonons' mean energy, so the Huang–Rhys factor is a lower bound. This isn't the light of a transition within Cu's own d or f shells, which wasn't calculated. This hybrid's light, as it's calculated here, wasn't checked against measurement.", "At a charge of 0 at least one starting structure didn't settle, or moved atoms too far out for this cell, and is left out. Where Cu has a partly filled d or f shell, its levels are less sure, since its starting structures and spins come from semilocal functionals, and a hybrid too can misplace such a shell. Much of the conduction-band bottom lies on La, whose 4f levels r²SCAN misplaces, so the defect's levels are less sure than usual.", "In our tests on oxides of Zn, Cd or main-group metals, DD-RSH-CAM's gap was usually wider than the measured one, in nine of them by 0.7 eV on average. So this gap may be too wide, and levels may lie nearer one edge or both than is given.", "The search can miss holes that are trapped on separate anions, and the hybrid was given a further start for them only where its notes say so, on one choice of atoms. So a state with several holes may lie lower than any here, by some tenths of an eV or more, which would move or add levels on the valence band's side.", "No charge more positive than +4 was calculated, though it may reach one, so a level may be missing, and the formation energy too high."]}, "run_times": ["HSE06 single point, with a search for lower states, in our DFT code, 2 runs (80 atoms): 240 to 504 s each on 8 vCPUs (AMD EPYC, Intel Xeon).", "HSE06 relaxation, with a search for lower states, in our DFT code, 14 runs (80 atoms): 300 to 16,306 s each on 8 vCPUs (AMD EPYC, Intel Xeon).", "HSE06 band edges of the host in our DFT code (10 atoms): 9 s on 16 vCPUs (AMD EPYC).", "HSE06 relaxation of the host's own cell in our DFT code (10 atoms): 35 s on 8 vCPUs (Intel Xeon).", "HSE06 band edges of the host in our DFT code (10 atoms): 36 s on 8 vCPUs (Intel Xeon).", "DD-RSH-CAM single point, with a search for lower states, in our DFT code, 2 runs (80 atoms): 349 to 1,004 s each on 8 vCPUs (AMD EPYC).", "DD-RSH-CAM relaxation, with a search for lower states, in our DFT code, 14 runs (80 atoms): 354 to 28,798 s each on 8 vCPUs (AMD EPYC, Intel Xeon).", "DD-RSH-CAM band edges of the host in our DFT code (10 atoms): 19 s on 16 vCPUs (AMD EPYC).", "DD-RSH-CAM relaxation of the host's own cell in our DFT code (10 atoms): 54 s on 8 vCPUs (Intel Xeon).", "DD-RSH-CAM band edges of the host in our DFT code (10 atoms): 38 s on 8 vCPUs (AMD EPYC).", "HSE06 single point of a reference in our DFT code, 2 runs (1 to 4 atoms): 38 to 67 s each on 8 vCPUs (AMD EPYC).", "r²SCAN single point, with a search for lower states, in our DFT code, 5 runs (80 atoms): 42 to 131 s each on 8 vCPUs (AMD EPYC, Intel Xeon).", "r²SCAN single point of a reference in our DFT code, 2 runs (1 to 4 atoms): 4 to 5 s each on 8 vCPUs (AMD EPYC).", "G₀W₀ of the host in our DFT code (10 atoms): 23 s on 16 vCPUs (Intel Xeon).", "G₀W₀ of a doped supercell in our DFT code, 2 runs (80 atoms): 76 to 177 s each on 16 vCPUs (AMD EPYC)."]}